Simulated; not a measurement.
{"formula": "Sr2ZnGe2OS6", "space_group": "P-42_1m", "property": "surface energy and band edges", "of": {"face": "(1 1 0)", "termination": "half a plane of Zn, with 2 S at 0.76 Å beneath it as cut"}, "method": {"name": "r²SCAN on a slab, with HSE06 for the band edges that are marked so", "program": "dft", "known_error": "In our tests on ten faces, ionisation energies were on average 0.4 eV off in HSE06 and 0.8 in r²SCAN, and up to 1.1 and 1.7 too low (MgO), and seven faces' affinities 0.3 and 0.4 eV off on average, and up to 0.9 and 1.2; the surface energy is untested."}, "notes": ["The band edges are the crystal's own, and leave out the face's states in the gap.", "The cut leaves half of one plane on each side, and a face that ends in a whole plane can have very different values.", "The cut breaks 7.2 Sr–S (3.08 to 3.12 Å) and 4.8 Zn–S (2.32 Å) bonds per nm², for the two new faces together.", "The slab is bare and stoichiometric. A learned potential (PET-OMat) chose its cut and starting positions, from which r²SCAN relaxed it, with its middle held. A reconstruction may have been missed.", "The remaining notes are on the crystal's structure and ground state.", "The gap in r²SCAN is typically 20 to 30% too narrow, by our tests."], "caution": "Some of these results are doubtful; see the notes after them.", "values": {"surface_energy_J_per_m2": 0.58, "ionisation_energy_eV": 6.22, "electron_affinity_eV": 3.35, "ionisation_energy_hse06_eV": 6.66, "electron_affinity_hse06_eV": 3.07, "gap_at_face_eV": 2.04, "filled_surface_states_above_valence_top_eV": 0.83, "tensile_surface_stress_averaged_over_directions_N_per_m": -0.1, "outer_atoms_move_out_from_slab_middle_A": {"Zn": -1.03}}, "structure": {"cell": {"a": 9.443, "c": 6.205}, "sites": [["Sr", "4e", 0.1584, 0.6584, 0.4998], ["Zn", "2a", 0, 0, 0], ["Ge", "4e", 0.3735, 0.8735, 0.0768], ["O", "2c", 0, 0.5, 0.8047], ["S", "4e", 0.3658, 0.8658, 0.7306], ["S", "8f", 0.0625, 0.1759, 0.7568]], "relaxed_in": "r²SCAN", "starting_structure": "a measured one from the Crystallography Open Database", "slab": {"atoms": 72, "thickness_A": 20.0, "surface_cell": {"a": 6.21, "b": 13.35, "gamma": 90.0}}}, "ground_state": {"method": "r²SCAN", "program": "dft", "energy_above_hull_meV_per_atom": 0, "magnetic_order": "none"}, "notes_on_the_results": {"notes": ["Relaxing forms new Zn–S bonds of 2.28 Å in place of severed ones.", "It moves Zn atoms by up to 1.5 Å, so the values are of a face that has rearranged, and may no longer end as it was cut."]}, "run_times": {"this_property": ["The learned potential PET-OMat, first guess at the structure, which DFT may not use (24 atoms): 13 s on 4 vCPUs (Intel Xeon).", "The learned potential PET-OMat, screening and relaxations of candidate slabs, 3 runs (at most 128 atoms): from 83 s (1 face) to 5.6 min (12 faces) on 16 vCPUs (Intel Xeon), summing to 9.6 min.", "r²SCAN relaxation in a fixed cell, 7 runs (cell with vacuum): from 49 s (48 atoms, 6 k-points, 8 steps) to 4.1 min (120 atoms, 4 k-points, 9 steps) on 16 vCPUs (AMD EPYC), summing to 12 min.", "r²SCAN single point, 8 runs (cell with vacuum): from 26 s (72 atoms, 2 k-points) to 2.4 min (120 atoms, 6 k-points) on 16 vCPUs (AMD EPYC), summing to 8.4 min.", "r²SCAN single point, 5 runs: from 32 s (24 atoms, 36 k-points) to 54 s (48 atoms, 4 k-points, cell with vacuum) on 4 vCPUs (AMD EPYC), summing to 3.5 min.", "r²SCAN single point with band energies, 3 runs (cell with vacuum): from 2.5 min (72 atoms, 12 k-points, bands at 14 k-points) to 6.9 min (120 atoms, 6 k-points, bands at 12 k-points) on 16 vCPUs (AMD EPYC), summing to 12 min.", "r²SCAN single point with band energies (24 atoms, 16 k-points, bands at 1 k-point): 19 s on 4 vCPUs (AMD EPYC).", "HSE06 single point with band energies (24 atoms, 16 k-points, bands at 2 k-points): 44 s on 16 vCPUs (AMD EPYC).", "HSE06 single point (72 atoms, 2 k-points, cell with vacuum): 42 min on 32 vCPUs (AMD EPYC).", "HSE06 single point, 2 runs (48 atoms, cell with vacuum): 6.8 min (2 k-points) and 24 min (4 k-points) on 16 vCPUs (AMD EPYC).", "Together these used 42 vCPU-hours.", "These runs were for 4 cuts of its faces together."]}}